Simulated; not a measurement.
{"formula": "Mo3NiB3", "space_group": "Cmcm", "property": "surface energy and work function", "of": {"face": "(0 0 1)", "terminations": ["Ni, with MoB at 1.14 Å beneath it as cut", "MoB, with MoB at 1.54 Å and MoB at 3.09 Å beneath it as cut"]}, "method": {"name": "r²SCAN on a slab", "program": "dft", "known_error": "In our r²SCAN tests, work functions were 0.2 eV too low on average and up to 0.7 (37 faces of 16 crystals), and five elements' mean surface energies within 21% of measurement; compounds' are untested."}, "notes": ["The slab has no spin, so any moment that Ni would take up at the face is left out.", "The surface stress is rough: in our test on one face of a metal, it went from 0.8 to 1.9 N/m with the mesh and the thickness.", "The cut breaks 29.9 Mo–Ni (2.66 to 2.68 Å), 15.0 Mo–B (2.51 Å), 15.0 Mo–Mo (2.89 Å) and 15.0 Ni–B (2.08 Å) bonds per nm², for the two new faces together.", "The slab's two sides differ, so its energy and stress are their means, and any pair of numbers is in the order of the terminations.", "The slab is bare and stoichiometric. A learned potential (PET-OMat) chose its cut and starting positions, from which r²SCAN relaxed it, with its middle held. A reconstruction may have been missed, and no other thickness was tried."], "structure": {"cell": {"a": 3.177, "b": 8.41, "c": 10.73}, "sites": [["Mo", "4c", 0, 0.0006, 0.25], ["Mo", "8f", 0, 0.287, 0.1086], ["Ni", "4a", 0, 0, 0], ["B", "4c", 0, 0.7065, 0.25], ["B", "8f", 0, 0.4122, 0.6039]], "relaxed_in": "r²SCAN", "starting_structure": "a calculated one from the Materials Project", "slab": {"atoms": 14, "thickness_A": 10.7, "surface_cell": {"a": 3.18, "b": 4.5, "gamma": 69.3}}}, "values": {"mean_surface_energy_J_per_m2": 3.44, "work_function_eV": [4.66, 4.26], "mean_tensile_surface_stress_averaged_over_directions_N_per_m": 3.3, "outer_atoms_move_out_from_slab_middle_A": [{"Ni": -0.12}, {"Mo": -0.08, "B": -0.08}]}, "ground_state": {"method": "r²SCAN", "program": "dft", "energy_above_hull_meV_per_atom": 0, "magnetic_order": "none"}, "notes_on_the_results": {"notes": ["Another cut of this face gives 3.35 J/m²."]}, "run_times": {"this_property": ["The learned potential PET-OMat, first guess at the structure, which DFT may not use (14 atoms): 17 s on 4 vCPUs (AMD EPYC).", "The learned potential PET-OMat, screening and relaxations of candidate slabs, 4 runs: from 32 s (at most 112 atoms, 1 face) to 3.7 min (at most 112 atoms, 13 faces) on 16 vCPUs, summing to 6.0 min.", "r²SCAN relaxation in a fixed cell, 4 runs (cell with vacuum): from 22 s (14 atoms, 144 k-points, 5 steps) to 2.7 min (98 atoms, 20 k-points, 7 steps) on 16 vCPUs (AMD EPYC), summing to 5.5 min.", "r²SCAN single point, 8 runs: from 23 s (14 atoms, 2,023 k-points) to 1.9 min (98 atoms, 42 k-points, cell with vacuum) on 16 vCPUs (AMD EPYC), summing to 6.8 min.", "Together these used 4.9 vCPU-hours.", "These runs were for 4 cuts of its faces together."]}}